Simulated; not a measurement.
{"material": "amorphous SiO₂/largely crystalline HfO₂ with an oxide layer of Li, at 3.6×10¹⁴ cations/cm²", "family": "thinner and thicker dipole layers between amorphous silica and largely crystalline hafnia", "design": {"dopant": "Li", "codopant": null, "share": 50, "cations": 4}, "added_cations_1e14_per_cm2": {"Li": 3.63}, "method": "Learned potentials made this structure. NEP89 quenched the two films, and PET-MAD relaxed them, and then, with every mass set to 25 u, melted the middle of the stack at 5000 K, held it at 3200 K for 4.5 ps, cooled it to 1400 K in 9 ps and then to 100 K, and relaxed it. r²SCAN at 500 eV (PAW, Γ point, dipole correction) then relaxed it for up to 12 steps, towards 0.12 eV/Å. Atoms tagged 0 stayed where the potentials put them, and those tagged 2 moved as one body. The undoped stacks' and crystalline oxides' values were calculated beforehand in the DFT code, with the same PAW files. A threshold shift is the vacuum step of a blank, which is the same stack with a layer of HfO₂, less this stack's. The blank's layer has as many cations as this one. What HSE06 adds to the blank is taken from a blank with eight. No cell was tested for whether bonds still join the silica to the hafnia.", "check_against_measurements": "At this dose the method failed its check. With La, Al and Y, mean shifts from the blank were 0.165 V off, where predicting no shift gives 0.166, though the three came out in the measured order. From the stack with no layer, which wasn't the check's zero, they were 0.05 V off. The measured values were interpolated or scaled from other doses, and the other elements and quantities are unchecked at this one. No measured shift was compared for Li.", "limits": "There is no silicon channel, gate metal or fixed charge, and the layer was put at the interface by hand. The potentials have no explicit long-range electrostatics. PET-MAD's energies favour large dipoles more than r²SCAN's do, so it probably exaggerates differences between layers. The slab's free faces can set its gap. The melt's height is fixed by an assumed volume for each oxide, which the added thickness mostly repeats.", "note": "This is one small glass. Its step scatters from glass to glass by 0.6 to 1.2 V, depending on the layer, so only the mean of many is a prediction. A state's shares are as the DFT code divides it among the atoms, and another division would give other shares.", "zero_of_the_shifts": "The blank only adds HfO₂ to HfO₂, which should shift nothing, yet its vacuum step lies 0.21 ± 0.05 V from that of the stack with no layer, for an unknown cause. So the zero of these shifts is unsure by about that much, and those from the blank were mostly more negative than the measured ones.", "threshold_shift_of_all_cells_V": {"mean": -0.721, "standard_error": 0.085, "cells": 127, "mean_from_the_stack_with_no_layer": -0.509}, "r2SCAN": {"vacuum_step_hafnia_less_silica_eV": -0.613, "slab_gap_eV": 4.511, "highest_filled_state_shares": {"O": 0.95, "Si": 0.0, "Hf": 0.05, "Li": 0.0}, "lowest_empty_state_shares": {"O": 0.56, "Si": 0.13, "Hf": 0.29, "Li": 0.02}, "threshold_shift_V": -0.986, "largest_force_left_eV_per_angstrom": 0.091, "dopants": {"Li": {"effective_coordination_number": 3.13, "oxygen_bond_angstrom": 1.961, "share_of_its_oxygens_on_Si": 0.33, "share_of_its_oxygens_on_Hf": 0.83}}, "Si_O_Si_bridges": 45, "oxygens_on_one_Si": 6, "O_O_bonds": 0}, "structure_from_the_learned_potentials": {"cell_angstrom": [10.5, 10.5, 27.0], "elements": "O O Si O O Si O Si Si O O O Si O O O O O O O O O O Si O O O O O Si Si O Si Si O O O O Si O O O O Si Si O Si Si Si O O Si Si O Si O O O Si O O O Si O Si O O Si O O O Si O O Hf O O O Hf O Hf O O O O O O Hf O O Hf O O O O O Hf O Hf O Hf O Hf O Hf Hf O Hf Hf Hf O Hf O O Hf O O Hf O Hf O Hf O O O O O O O O Hf Hf O Hf O O O O Hf O Hf O O O O O Li Li Li Li", "tags": "101110010000011110111100011001100101111000100010100000101101001000011010121221211211122112111121122211222212222121212122112212211112111222211212111111", "positions_angstrom": [[6.816, 7.241, 11.275], [4.267, 9.809, 8.925], [1.447, 0.643, 11.948], [2.696, 7.077, 15.674], [10.341, 0.507, 11.497], [1.011, 0.326, 6.877], [6.202, 9.382, 7.004], [8.785, 0.4, 11.941], [4.406, 6.244, 7.346], [1.91, 1.123, 5.776], [3.037, 5.492, 7.737], [6.726, 3.792, 5.316], [10.164, 8.204, 6.765], [1.151, 6.441, 10.054], [8.59, 0.376, 13.545], [1.959, 9.708, 12.713], [8.827, 3.942, 11.262], [7.624, 4.59, 7.735], [2.411, 8.632, 10.475], [8.401, 5.857, 12.88], [1.66, 1.704, 13.065], [2.335, 0.671, 10.552], [8.337, 10.475, 7.995], [10.288, 6.881, 9.306], [7.386, 8.302, 9.043], [1.81, 3.992, 9.506], [8.149, 9.535, 11.315], [5.408, 3.419, 7.598], [9.9, 5.67, 8.3], [2.398, 8.268, 12.101], [6.952, 6.61, 12.761], [10.489, 1.35, 7.583], [3.357, 1.663, 6.303], [1.661, 5.059, 10.732], [8.288, 2.269, 6.663], [0.569, 4.828, 11.962], [3.179, 5.254, 11.342], [0.839, 5.581, 15.362], [7.916, 8.132, 10.536], [9.252, 4.658, 5.813], [2.946, 2.609, 7.584], [0.332, 9.541, 6.152], [3.852, 7.563, 12.407], [2.288, 4.052, 7.912], [7.985, 3.82, 6.344], [8.599, 2.178, 9.299], [7.892, 2.883, 10.533], [4.647, 9.438, 7.384], [2.712, 9.968, 9.51], [0.233, 6.815, 6.13], [1.908, 10.267, 8.102], [6.268, 4.406, 8.588], [8.918, 1.454, 7.901], [4.84, 5.424, 5.98], [1.957, 6.323, 14.437], [10.433, 8.205, 8.379], [1.497, 7.257, 13.144], [6.557, 3.69, 10.018], [7.622, 9.087, 7.658], [9.272, 7.244, 10.495], [4.16, 0.255, 6.53], [5.475, 5.844, 8.555], [9.503, 4.671, 12.537], [4.175, 7.852, 7.136], [10.364, 5.351, 6.768], [8.543, 8.26, 6.605], [1.026, 4.237, 6.911], [4.022, 5.928, 12.566], [5.604, 5.627, 12.821], [4.233, 2.712, 5.386], [3.209, 5.364, 13.901], [5.255, 3.833, 6.002], [8.249, 4.306, 17.734], [6.816, 0.886, 21.623], [7.205, 2.57, 17.574], [6.819, 4.386, 21.633], [1.565, 0.884, 21.624], [5.653, 0.577, 14.413], [2.86, 9.627, 21.255], [0.593, 2.555, 16.014], [7.213, 6.136, 17.502], [9.586, 2.634, 19.864], [5.498, 6.147, 16.083], [8.572, 2.495, 15.949], [5.707, 4.336, 18.022], [9.258, 7.886, 21.676], [6.864, 6.133, 19.671], [4.639, 4.296, 16.341], [3.404, 2.624, 15.913], [6.861, 9.636, 19.666], [1.693, 6.279, 17.524], [0.504, 0.904, 18.06], [3.44, 9.703, 15.949], [5.982, 9.264, 16.103], [6.865, 2.643, 19.669], [3.06, 7.906, 17.94], [9.644, 4.337, 16.127], [1.613, 6.13, 19.671], [2.863, 2.63, 21.257], [6.817, 7.887, 21.625], [7.265, 9.531, 17.663], [5.912, 2.763, 16.013], [8.112, 9.633, 21.25], [4.333, 9.629, 19.864], [0.199, 0.884, 20.15], [8.113, 2.632, 21.254], [5.752, 0.863, 17.873], [8.113, 6.133, 21.257], [2.862, 6.128, 21.259], [0.198, 7.883, 20.151], [4.006, 7.88, 21.682], [4.614, 0.959, 16.153], [4.011, 4.378, 21.683], [9.612, 3.82, 13.908], [5.447, 7.88, 20.154], [0.728, 9.983, 15.929], [4.335, 6.131, 19.871], [9.808, 0.854, 16.435], [1.565, 7.88, 21.627], [0.202, 4.384, 20.154], [2.997, 4.59, 17.471], [1.914, 9.691, 17.528], [9.258, 0.881, 21.675], [9.584, 9.634, 19.858], [8.462, 9.785, 15.914], [4.005, 0.875, 21.677], [1.615, 2.64, 19.67], [6.866, 7.86, 13.776], [0.442, 4.538, 17.853], [3.005, 0.935, 17.716], [4.458, 7.942, 16.504], [5.452, 4.383, 20.158], [0.504, 7.861, 17.887], [1.957, 2.672, 17.48], [8.606, 6.033, 15.993], [4.338, 2.633, 19.87], [1.611, 9.631, 19.668], [9.261, 4.381, 21.677], [5.447, 0.881, 20.152], [8.228, 7.834, 17.851], [7.079, 9.736, 14.414], [1.568, 4.383, 21.632], [8.338, 0.838, 17.902], [9.586, 6.133, 19.868], [5.724, 7.838, 18.089], [7.747, 1.642, 11.575], [1.015, 2.955, 14.124], [8.202, 2.354, 14.074], [1.988, 10.237, 14.559], [9.526, 7.825, 16.515]]}, "structure_after_r2SCAN": {"cell_angstrom": [10.5, 10.5, 27.0], "elements": "O O Si O O Si O Si Si O O O Si O O O O O O O O O O Si O O O O O Si Si O Si Si O O O O Si O O O O Si Si O Si Si Si O O Si Si O Si O O O Si O O O Si O Si O O Si O O O Si O O Hf O O O Hf O Hf O O O O O O Hf O O Hf O O O O O Hf O Hf O Hf O Hf O Hf Hf O Hf Hf Hf O Hf O O Hf O O Hf O Hf O Hf O O O O O O O O Hf Hf O Hf O O O O Hf O Hf O O O O O Li Li Li Li", "tags": "101110010000011110111100011001100101111000100010100000101101001000011010121221211211122112111121122211222212222121212122112212211112111222211212111111", "positions_angstrom": [[6.818, 7.309, 11.243], [4.267, 9.809, 8.925], [1.486, 0.676, 11.883], [2.654, 7.235, 15.48], [10.392, 0.561, 11.396], [1.011, 0.326, 6.877], [6.202, 9.382, 7.004], [8.856, 0.473, 11.9], [4.406, 6.244, 7.346], [1.91, 1.123, 5.776], [3.037, 5.492, 7.737], [6.726, 3.792, 5.316], [10.164, 8.204, 6.765], [1.17, 6.444, 10.007], [8.713, 0.445, 13.5], [1.975, 9.742, 12.638], [8.88, 4.071, 11.096], [7.624, 4.59, 7.735], [2.379, 8.652, 10.409], [8.413, 5.911, 12.792], [1.702, 1.717, 13.022], [2.396, 0.711, 10.511], [8.337, 10.475, 7.995], [10.288, 6.881, 9.306], [7.386, 8.302, 9.043], [1.822, 3.982, 9.498], [8.171, 9.618, 11.278], [5.408, 3.419, 7.598], [9.9, 5.67, 8.3], [2.401, 8.305, 12.024], [6.964, 6.664, 12.72], [10.489, 1.35, 7.583], [3.357, 1.663, 6.303], [1.695, 5.079, 10.697], [8.288, 2.269, 6.663], [0.612, 4.841, 11.924], [3.222, 5.291, 11.268], [0.816, 5.661, 15.189], [7.938, 8.188, 10.532], [9.252, 4.658, 5.813], [2.946, 2.609, 7.584], [0.332, 9.541, 6.152], [3.865, 7.619, 12.34], [2.288, 4.052, 7.912], [7.985, 3.82, 6.344], [8.599, 2.178, 9.299], [7.922, 2.947, 10.509], [4.647, 9.438, 7.384], [2.722, 9.987, 9.491], [0.233, 6.815, 6.13], [1.908, 10.267, 8.102], [6.268, 4.406, 8.588], [8.918, 1.454, 7.901], [4.84, 5.424, 5.98], [1.94, 6.398, 14.298], [10.433, 8.205, 8.379], [1.479, 7.266, 12.964], [6.55, 3.693, 10.014], [7.622, 9.087, 7.658], [9.294, 7.292, 10.497], [4.16, 0.255, 6.53], [5.475, 5.844, 8.555], [9.514, 4.734, 12.435], [4.175, 7.852, 7.136], [10.364, 5.351, 6.768], [8.543, 8.26, 6.605], [1.026, 4.237, 6.911], [4.047, 5.983, 12.494], [5.622, 5.672, 12.758], [4.233, 2.712, 5.386], [3.216, 5.431, 13.82], [5.255, 3.833, 6.002], [8.233, 4.432, 17.559], [6.808, 1.027, 21.415], [7.184, 2.688, 17.378], [6.811, 4.527, 21.425], [1.557, 1.025, 21.416], [5.748, 0.714, 14.225], [2.852, 9.768, 21.047], [0.576, 2.686, 15.83], [7.188, 6.259, 17.3], [9.578, 2.775, 19.656], [5.464, 6.284, 15.865], [8.541, 2.606, 15.776], [5.686, 4.478, 17.807], [9.25, 8.027, 21.468], [6.856, 6.274, 19.464], [4.616, 4.434, 16.126], [3.394, 2.752, 15.707], [6.853, 9.777, 19.458], [1.684, 6.422, 17.345], [0.503, 1.033, 17.852], [3.449, 9.85, 15.73], [5.982, 9.402, 15.919], [6.857, 2.784, 19.462], [3.059, 8.047, 17.74], [9.619, 4.442, 15.985], [1.605, 6.271, 19.464], [2.855, 2.771, 21.049], [6.809, 8.028, 21.417], [7.273, 9.637, 17.481], [5.9, 2.914, 15.8], [8.104, 9.774, 21.042], [4.325, 9.77, 19.656], [0.191, 1.025, 19.942], [8.105, 2.773, 21.046], [5.745, 1.013, 17.666], [8.105, 6.274, 21.049], [2.854, 6.269, 21.051], [0.19, 8.024, 19.943], [3.998, 8.021, 21.474], [4.628, 1.107, 15.948], [4.003, 4.52, 21.476], [9.584, 3.844, 13.767], [5.439, 8.022, 19.946], [0.74, 10.143, 15.718], [4.327, 6.272, 19.663], [9.792, 0.971, 16.243], [1.556, 8.021, 21.419], [0.194, 4.524, 19.946], [2.977, 4.733, 17.249], [1.917, 9.835, 17.315], [9.249, 1.022, 21.467], [9.576, 9.775, 19.65], [8.485, 9.847, 15.767], [3.997, 1.016, 21.469], [1.607, 2.781, 19.462], [6.882, 7.918, 13.715], [0.431, 4.66, 17.676], [3.015, 1.076, 17.503], [4.447, 8.08, 16.3], [5.444, 4.524, 19.95], [0.494, 7.999, 17.672], [1.951, 2.809, 17.277], [8.577, 6.139, 15.792], [4.33, 2.774, 19.662], [1.603, 9.772, 19.46], [9.253, 4.522, 21.469], [5.439, 1.022, 19.944], [8.221, 7.935, 17.68], [7.11, 9.823, 14.271], [1.56, 4.524, 21.424], [8.33, 0.961, 17.714], [9.577, 6.274, 19.66], [5.716, 7.971, 17.877], [7.835, 1.758, 11.611], [0.982, 3.048, 13.966], [8.116, 2.434, 13.933], [2.02, 10.495, 14.409], [9.494, 7.947, 16.324]]}, "run_times": ["melt and quench of 2 cells with the learned potential PET-MAD, 64 runs (150 atoms): 2,123 to 4,184 s each on 4 vCPUs (AMD EPYC, Intel Xeon).", "r²SCAN relaxation, 127 runs (150 atoms): 63 to 584 s each on 16 vCPUs (AMD EPYC, Intel Xeon).", "HSE06 single point, 4 runs (150 atoms): 293 to 664 s each on 16 vCPUs (AMD EPYC)."]}